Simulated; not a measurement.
{"formula": "C16H10AgClN2O4", "space_group": "Pc", "property": "surface energy and band edges", "of": {"face": "(1 0 0)", "terminations": ["O, with O at 0.51 Å and O at 0.74 Å beneath it as cut", "H, with H at 0.45 Å, H at 0.87 Å and C at 0.97 Å beneath it as cut"]}, "method": {"name": "r²SCAN+rVV10 on a slab", "program": "dft"}, "notes": ["The cut breaks no bond between nearest neighbours.", "The slab's two sides differ, so its energy and stress are their means, and any pair of numbers is in the order of the terminations.", "The slab is bare and stoichiometric. A learned potential (PET-OMat) chose its cut.", "The remaining notes are on the crystal's structure and ground state.", "r²SCAN+rVV10 puts Cu's and Ag's filled d levels too high, so such a compound's gap is typically 0.6 to 1.1 eV too narrow, and can close."], "caution": "Some of these results are doubtful; see the notes after them.", "structure": {"cell": {"a": 10.566, "b": 5.348, "c": 13.404, "beta": 114.4}, "sites": [["Ag", "2a", -0.0028, 0.2005, -0.004], ["C", "2a", 0.083, 0.1431, 0.2394], ["C", "2a", 0.0957, 0.0141, 0.3331], ["C", "2a", 0.4632, 0.0365, 0.885], ["C", "2a", 0.4906, 0.1494, 0.4627], ["C", "2a", 0.5528, 0.4587, 0.1302], ["C", "2a", 0.5645, 0.2139, 0.8942], ["C", "2a", 0.5822, 0.2785, 0.2103], ["C", "2a", 0.6215, 0.1685, 0.5514], ["C", "2a", 0.6503, 0.3564, 0.6367], ["C", "2a", 0.6942, 0.1968, 0.9796], ["C", "2a", 0.7122, 0.2739, 0.2991], ["C", "2a", 0.7261, -0.0033, 0.557], ["C", "2a", 0.7795, 0.3557, 0.7293], ["C", "2a", 0.8098, 0.454, 0.3081], ["C", "2a", 0.8611, 0.0099, 0.648], ["C", "2a", 0.8813, 0.1663, 0.7383], ["O", "2a", 0.0567, 0.3464, 0.5822], ["O", "2a", 0.2142, 0.4564, 0.5055], ["O", "2a", 0.238, 0.0663, 0.5968], ["O", "2a", 0.2907, 0.4434, 0.6989], ["N", "2a", 0.9665, 0.1327, 0.1484], ["N", "2a", 0.9961, 0.139, 0.8325], ["H", "2a", 0.1669, 0.258, 0.2382], ["H", "2a", 0.1866, 0.034, 0.4095], ["H", "2a", 0.3624, 0.0485, 0.8167], ["H", "2a", 0.4091, 0.2802, 0.4554], ["H", "2a", 0.4526, 0.4534, 0.0614], ["H", "2a", 0.5044, 0.139, 0.2028], ["H", "2a", 0.5403, 0.3646, 0.8353], ["H", "2a", 0.737, 0.1279, 0.3603], ["H", "2a", 0.771, 0.3405, 0.9894], ["H", "2a", 0.9123, 0.443, 0.3749], ["Cl", "2a", 0.2015, 0.3289, 0.5966]], "relaxed_in": "r²SCAN+rVV10", "starting_structure": "a measured one from the Crystallography Open Database", "slab": {"atoms": 204, "thickness_A": 28.9, "surface_cell": {"a": 5.35, "b": 13.4, "gamma": 90.0}}}, "values": {"mean_surface_energy_J_per_m2": null, "ionisation_energy_eV": null, "electron_affinity_eV": null}, "ground_state": {"method": "r²SCAN+rVV10", "program": "dft", "energy_above_hull_meV_per_atom": 489, "magnetic_order": "none"}, "notes_on_the_results": {"notes": ["As cut, the slab has an electric field inside, from a polar cut or from charge that passes between its sides, and it wasn't relaxed. Another termination of this face needn't have one. Such a field tilts a slab's levels, and makes its energy depend on its thickness. So its figures are unreliable, and none is given as a value.", "The remaining notes are on the crystal's structure and ground state.", "The crystal's relaxation moved far from the starting structure.", "Its volume ends 6% smaller than in the measured structure from which it began. The calculation leaves out thermal and zero-point expansion."], "on_the_method": {"known_error": "None applies, since it gives no value."}}, "run_times": {"this_property": ["The learned potential PET-OMat, first guess at the structure, which DFT may not use (68 atoms): 32 s on 4 vCPUs (AMD EPYC).", "The learned potential PET-OMat, screening and relaxations of candidate slabs, 9 runs: from 11 s (at most 128 atoms) to 17 min (at most 200 atoms, 6 faces) on 16 vCPUs (AMD EPYC), summing to 47 min.", "r²SCAN+rVV10 single point, 23 runs: from 19 s (68 atoms, 16 k-points) to 17 min (204 atoms, 55 k-points, cell with vacuum) on 16 vCPUs (Intel Xeon), summing to 90 min.", "r²SCAN+rVV10 relaxation in a fixed cell, 4 runs (cell with vacuum): from 97 s (136 atoms, 3 k-points, 14 steps) to 8.8 min (204 atoms, 3 k-points, 20 steps) on 16 vCPUs (Intel Xeon), summing to 23 min.", "r²SCAN+rVV10 single point with band energies, 4 runs: from 9 s (68 atoms, 12 k-points, bands at 1 k-point) to 11 min (204 atoms, 4 k-points, bands at 14 k-points, cell with vacuum) on 16 vCPUs, summing to 16 min.", "HSE06 single point with band energies (68 atoms, 18 k-points, bands at 1 k-point): 2.0 min on 32 vCPUs (Intel Xeon).", "HSE06 single point, 2 runs (136 atoms, cell with vacuum): 3.0 min (2 k-points) and 4.1 min (3 k-points) on 16 vCPUs (Intel Xeon).", "Together these used 50 vCPU-hours.", "These runs were for 6 cuts of its faces together."]}}